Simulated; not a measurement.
{"formula": "SrRuIrGe2", "space_group": "I-4m2", "property": "orbital make-up of the electronic states", "method": {"name": "r²SCAN, with Löwdin's projections of the states", "program": "our DFT code", "known_error": "In our tests on 61 crystals, our DFT code and VASP agreed within 0.05 eV on a centre and 1 point on a share nine times in ten, but another choice of orbitals often changes a share by 10 to 60% of itself, and typically moves a centre by 0.1 eV, or by 0.3 for an early metal's d and 0.7 for a metal's p."}, "notes": ["Our DFT code projects the states on free atoms' orbitals, made orthogonal by Löwdin's method, and our own script averages over energy, so counts and shares are approximate.", "A shell's centre is the mean energy of the middle 80% of its filled states, over all its element's atoms, and its marks are the means around their 10% and 90% points. Its count includes its share of the bonds, so a formally empty shell has one too.", "Energies are from the Fermi level, and states are counted down to −12 eV, or −17 for Ge 4s and Ge 4p. A shell may have gaps between its marks, so its centre is a mean and needn't be a level. Weight in a distant band can pull a mark far out, and the centre too.", "Densities of states are of both spins, and are converged to about 5%, except beside narrow peaks and in dips. Those at the Fermi level are averaged over about 0.1 eV, so beside a steep edge they take in its tail.", "The rest of the states lies in shells that aren't named, such as most elements' outer s, or in no orbital, as between the atoms. Most metals' empty p shells aren't projected on, so their neighbours' counts and shares take in part of that weight.", "The empty d shell of Sr is projected on for the shares, and not for the counts.", "The d shell of Sr is wide enough to take in part of the neighbours' states, so its weight at the Fermi level can be too high.", "These states are calculated without spin–orbit coupling, which would split Ir 5d."], "structure": {"cell": {"a": 4.26, "c": 10.531}, "sites": [["Sr", "2a", 0, 0, 0], ["Ru", "2c", 0, 0.5, 0.25], ["Ir", "2d", 0, 0.5, 0.75], ["Ge", "4e", 0, 0, 0.3635]], "relaxed_in": "r²SCAN", "starting_structure": "a calculated one from the Alexandria database"}, "values": {"filled_shells": {"Ru 4d": {"electrons_per_atom": 7.6, "centre_eV": -2.17, "lower_mark_eV": -4.8, "upper_mark_eV": -0.7}, "Ir 5d": {"electrons_per_atom": 8.2, "centre_eV": -2.93, "lower_mark_eV": -5.1, "upper_mark_eV": -1.1}, "Ge 4s": {"electrons_per_atom": 1.5, "centre_eV": -9.15, "lower_mark_eV": -10.4, "upper_mark_eV": -4.2}, "Ge 4p": {"electrons_per_atom": 2.9, "centre_eV": -3.51, "lower_mark_eV": -5.6, "upper_mark_eV": -1.2}}, "states_at_the_fermi_level_per_eV_per_atom": 0.43, "mean_states_per_eV_per_atom_in_ranges_from_the_fermi_level": {"−1.5 to 0 eV": 0.72, "−0.3 to 0 eV": 0.52, "0 to 0.3 eV": 0.32, "0 to 1.5 eV": 0.35}, "shares_at_the_fermi_level_percent": {"Ru 4d": 35, "Ge 4p": 22, "Sr 4d": 16, "Ir 5d": 15, "Ge 4s": 5, "the rest": 7}, "states_at_the_fermi_level_per_eV_per_atom_of_its_element": {"Sr 4d": 0.33, "Ru 4d": 0.76, "Ir 5d": 0.33, "Ge 4s": 0.052, "Ge 4p": 0.23}}, "ground_state": {"method": "r²SCAN", "program": "our DFT code", "energy_above_hull_meV_per_atom": 0, "magnetic_order": "none"}, "notes_on_the_results": {"notes": ["Within 1.5 eV of the Fermi level the density of states, per eV and atom and averaged over about 0.1 eV, is highest (1.14) at −1.00 eV. Within 1.5 eV of the Fermi level it is lowest (0.25) at +0.55 eV."]}, "run_times": {"this_property": ["Our DFT code, r²SCAN single point with density of states, 2 runs (5 atoms, 9×9×9 k-mesh, 17×17×17 k-mesh for the density of states): 60 to 72 s each on 4 vCPUs (AMD EPYC).", "Of these, the runs added for the analysis of the shells (methods run: r²SCAN) used 4.8 vCPU-minutes.", "Of these, the runs added for the analysis of the Fermi level (methods run: r²SCAN) used 4.0 vCPU-minutes.", "A calculation may also rest on runs that weren't added for it."]}}